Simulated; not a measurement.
{"formula": "MgCd2Te3", "space_group": "Cc", "property": "Bader charges", "method": {"name": "r²SCAN+rVV10, with Bader's analysis of the density", "program": "our DFT code", "known_error": "In our tests on over 100 crystals, our DFT code's and VASP's mean charges of an element differed by 0.01 e in the median, and by about 0.3 e at most, in perchlorates, where our DFT code's match a calculation with all the electrons."}, "notes": ["Sites are numbered by element in the order of the structure's list, and are given only where an element's atoms differ by 0.05 e or more.", "A Bader charge is not an oxidation state: in a salt it's usually smaller, and in an alloy it also counts how the atoms share the space.", "Our own script averages the atoms' charges, and gives any maximum of the density on a bond between two like atoms of a non-metal or metalloid to those atoms.", "The values leave out spin–orbit coupling.", "The remaining notes are on the crystal's structure and ground state.", "The gap in r²SCAN+rVV10 is typically 20 to 30% too narrow, by our tests.", "With spin–orbit coupling a gap in r²SCAN+rVV10 is usually too narrow, so it needn't be nearer the real one than the gap without."], "structure": {"cell": {"a": 7.948, "b": 13.767, "c": 7.954, "beta": 109.48}, "sites": [["Mg", "4a", 0, 0.083, 0], ["Cd", "4a", 0.0008, 0.2493, 0.5015], ["Cd", "4a", 0.0016, 0.4168, 0.0012], ["Te", "4a", 0.3715, 0.0837, 0.1245], ["Te", "4a", 0.3777, 0.2521, 0.6248], ["Te", "4a", 0.3787, 0.419, 0.1291]], "relaxed_in": "r²SCAN+rVV10", "starting_structure": "a calculated one from the Alexandria database"}, "values": {"mean_charges_e": {"Mg": 1.6, "Cd": 0.61, "Te": -0.94}, "charges_of_unlike_sites_e": {"Te1": -0.86, "Te2": -0.86, "Te3": -1.11}, "mean_basin_volumes_Å3": {"Mg": 7.6, "Cd": 24.5, "Te": 49.5}}, "ground_state": {"method": "r²SCAN+rVV10", "program": "our DFT code", "energy_above_hull_meV_per_atom": 2, "magnetic_order": "none"}, "run_times": {"this_property": ["Our DFT code, r²SCAN+rVV10 single point with Bader charges (12 atoms, 96 k-points): 23 s on 16 vCPUs (AMD EPYC)."]}}